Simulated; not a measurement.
{"formula": "PF5", "space_group": "I4/m", "property": "a calculation that gave no result", "of": {"calculation": "band gap's change with temperature"}, "method": {"name": "the non-adiabatic theory of Allen, Heine and Cardona, with r²SCAN's electrons and harmonic phonons from displaced atoms in a supercell", "program": "VASP 6.6.1, and our DFT code for the ground state and the response to a field"}, "notes": ["The remaining notes are on the crystal's structure and ground state.", "The gap of a halide in r²SCAN+rVV10 is typically 25 to 35% too narrow, by our tests."], "structure": {"cell": {"a": 6.125, "c": 3.584}, "sites": [["P", "2a", 0, 0, 0], ["F", "2b", 0, 0, 0.5], ["F", "8h", 0.0617, 0.2473, 0]], "relaxed_in": "r²SCAN+rVV10", "starting_structure": "a guess, made by putting other elements into another crystal's structure, and relaxing or resizing it with learned potentials"}, "ground_state": {"method": "r²SCAN+rVV10", "program": "our DFT code", "energy_above_hull_meV_per_atom": 131, "magnetic_order": "none"}, "notes_on_the_results": {"notes": ["In r²SCAN it has an imaginary phonon, of 50i meV, away from Γ, so there are no harmonic vibrations to average over. That phonon's wave vector is (1, 0, 0), in the reciprocal axes of the cell that is given.", "The vibrations are calculated without rVV10, in the cell that was relaxed with it, so this may come from the calculation and not from the crystal.", "The remaining notes are on the crystal's structure and ground state.", "The crystal lies 131 meV per atom above another structure of this formula, one from the Materials Project in space group P6_3/mmc, made of separate PF₅ molecules."]}, "run_times": {"this_calculation": ["Our DFT code, r²SCAN single point (6 atoms, 160 k-points): 4 s on 4 vCPUs (AMD EPYC).", "Our DFT code, r²SCAN DFPT permittivity and Born charges with their ground state (6 atoms, 160 k-points, further k-points of its own for the field's response): 7 s on 4 vCPUs (AMD EPYC).", "The learned potential PET-OMAD, relaxation (6 atoms): 11 s on 4 vCPUs (AMD EPYC).", "The learned potential PET-MAD, relaxation, and quasi-harmonic phonons in supercells (6-atom unit cell): 1.8 min on 4 vCPUs (AMD EPYC)."]}}